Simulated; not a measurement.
{"fragment": "Co(cyclo[C(CHCH3)CHCHCHCH])", "formula": "CoC7H8", "face": "CoSi₂(111)", "about": "Part of a network of reactions for the thermal atomic layer deposition of CoSi2 on itself. The slab was cut from the crystal at rev-vdW-DF2's lattice (a = 5.349 Å), and is 10.7 Å thick, with its lowest 50% of atoms held and Si outermost. In rev-vdW-DF2 it had the lowest surface energy of 18 endings of 9 low-index faces that aren't polar, each in its smallest cell, at chemical potentials midway between those of the film's equilibria with its two neighbouring solids. In rev-vdW-DF2's tests of this slab with Cl, CO and an adatom, a finer k-mesh than the energies' moved an energy of adsorption by up to 0.02 eV (1.6%), a wider cell (where the site was the same) by 0.01 eV (1.2%), and more held layers by 0.09 eV (7.5%), where the percentages are of those energies' mean size.", "method": "Plane-wave PAW DFT. rev-vdW-DF2 made the structures and vibrations, from starts that learned potentials proposed, and r²SCAN+rVV10, optB88-vdW and RPBE are single points on those structures. optB88-vdW is close kin to rev-vdW-DF2, so their agreement shows little, and RPBE has no dispersion, so it binds large fragments too weakly. A star marks what is adsorbed. Each fragment is alone in its cell on a clean face, where a film that grows is crowded and rough. Energies are electronic, with no zero-point energy unless they say so. The slab is Co36Si72, with its lowest 54 atoms held, in a cell of 1.12 nm² by 27.5 Å, with a dipole correction. Its k-mesh is 2×2 shifted for structures and 3×3 shifted for energies, which are extrapolated from a Gaussian smearing of 0.2 eV. Each energy had a search for lower electronic states. rev-vdW-DF2's also tested for a magnet, and the other methods have spin only where it found one. Free molecules and solids were relaxed in rev-vdW-DF2 too, in cells and meshes of their own, and each method has one cutoff for them and the slab. Atoms count as bonded within 1.22 times the sum of their covalent radii plus 0.1 Å, and hollows of different stacking aren't told apart. Wavenumbers are with the slab held still, so by the reduced mass the stretch of a bond to one of its atoms is too low, by up to about half where that atom is much the lighter.", "search": "The learned potential PET-MAD relaxed 112 starts, which were made by docking it at random sites. It then tried 96 changes to the lowest. Another learned potential relaxed 144 more starts. DFT relaxed 2 of the proposed structures.", "known_errors": ["Against 9 binding energies of H, O and small molecules on Ru, Rh and Ir, derived from measurements, the mean absolute error was 0.33 eV (29% of the mean size) in rev-vdW-DF2, 0.49 (43%) in r²SCAN+rVV10, 0.33 (29%) in optB88-vdW and 0.29 (25%) in RPBE. In rev-vdW-DF2, all of them were too strong. RPBE's error is mostly that of NH₃ and two alkanes, which it binds too weakly or not at all. In rev-vdW-DF2, 7 differences between them of over 0.2 eV (0.61 on average) were 25% off, and 100% had the right sign. So rev-vdW-DF2 missed our pass mark (0.2 eV and 25%, with differences under 50% off and 85% right in sign). Trends between faces are barely tested. No measured case had a halogen, a precursor or a large ligand, or was on Mo or a compound.", "In all 26 whole reactions that were checked against tabulated enthalpies (of metal halides, carbonyls and RuO₄), all four methods put the way from the gaseous precursor to the film too far uphill, by a mean 1.6 to 1.9 eV a molecule (47% to 57% of the mean size). Their spread doesn't show this error, and how it's shared among the steps is unknown.", "A random 75 early fragments were searched again, about three times as hard and from another seed. In rev-vdW-DF2 that found a state over 0.1 eV lower (3% of a mean formation energy) in 6 of them, by at most 0.8 eV. The larger ones among them had had about 50 to 65 starts on PET-MAD, where later ones have 112."], "first_starts_that_became_something_else_on_PET-MAD": {"CoH(cyclo[C(CHCH3)CHCCHCH])*": 1, "Co(cyclo[CH(C)CH(CCHCH3)CH])* + H*": 1}, "formation_energy_eV": {"reaction": "Co(solid) + 7 CH4(g) → Co(cyclo[C(CHCH3)CHCHCHCH])* + 10 H2(g)", "rev-vdW-DF2": 5.47, "r²SCAN+rVV10": 6.31, "optB88-vdW": 5.55, "RPBE": 7.48, "range": "2.01 eV, 32% of their mean size (0.84 eV without RPBE)", "signs": "agree"}, "in_rev-vdW-DF2": {"bonded": "Co to 3 Co and 4 Si; C to 1 Si", "bonds_to_the_slab_Å": {"Co1–Si(s)": [2.37, 2.37, 2.57, 2.71], "Co1–Co(s)": [2.63, 2.71, 2.72], "C6–Si(s)": [1.97]}, "own_bonds_Å": {"C2–C6": 1.52, "Co1–C8": 2.09, "C6–C8": 1.49, "Co1–C9": 2.08, "C8–C9": 1.44, "Co1–C11": 2.08, "C9–C11": 1.43, "Co1–C13": 2.07, "C11–C13": 1.43, "Co1–C15": 2.08, "C8–C15": 1.44, "C13–C15": 1.44}, "bader_charge_e": -0.45, "bader_charges_e": {"Co1": 0.2, "C2": 0.03, "C6": -0.51, "C8": -0.08, "C9": -0.1, "C11": -0.1, "C13": -0.1, "C15": -0.1}, "work_function_eV": {"clean": 5.15, "with_it": 4.11}, "d_band_centre_of_the_bonded_atoms_when_clean_eV": -1.26, "largest_move_of_a_slab_atom_Å": 0.29, "poses_and_their_eV_above_it_on_the_structures_mesh": [["Co to 3 Co and 4 Si; C to 1 Si", 0.0], ["Co to 1 Co and 4 Si; C to 1 Si", 0.41]], "structure_Å": "Co1 0.00 0.00 1.02; C2 -0.94 -3.71 2.82; H3 -1.96 -3.44 2.49; H4 -0.79 -4.77 2.55; H5 -0.91 -3.63 3.92; C6 0.12 -2.84 2.17; H7 1.13 -3.25 2.35; C8 0.07 -1.41 2.56; C9 -1.12 -0.61 2.66; H10 -2.14 -0.98 2.63; C11 -0.74 0.77 2.80; H12 -1.42 1.61 2.91; C13 0.69 0.83 2.79; H14 1.29 1.73 2.88; C15 1.19 -0.51 2.65; H16 2.23 -0.80 2.61; Si(s) 0.00 -0.15 -1.55; Co(s) -1.75 -1.29 -0.60; Co(s) 1.75 -1.28 -0.63; Co(s) 0.00 1.99 -0.71; Si(s) 1.89 0.94 -0.05; Si(s) 0.01 -2.59 0.22; Si(s) -1.90 0.94 -0.04"}, "run_times": ["a search for a fragment's poses with the learned potential PET-MAD (124 atoms): 1,692 s on 16 vCPUs (Intel Xeon).", "relaxations with a learned potential, and not DFT (124 atoms): 34 s on one shared H100.", "rev-vdW-DF2 relaxation of a slab, 3 runs (108 to 124 atoms): 32 to 337 s each on 16 vCPUs (AMD EPYC, Intel Xeon).", "rev-vdW-DF2 single point on a slab, with a search for lower electronic states, 3 runs (108 to 124 atoms): 19 to 698 s each on 16 vCPUs (AMD EPYC, Intel Xeon).", "r²SCAN+rVV10 single point on a slab, with a search for lower electronic states, 2 runs (108 to 124 atoms): 115 to 299 s each on 16 vCPUs (AMD EPYC, Intel Xeon).", "optB88-vdW single point on a slab, with a search for lower electronic states, 2 runs (108 to 124 atoms): 45 to 50 s each on 16 vCPUs (AMD EPYC).", "RPBE single point on a slab, with a search for lower electronic states, 2 runs (108 to 124 atoms): 34 to 101 s each on 16 vCPUs (AMD EPYC, Intel Xeon).", "rev-vdW-DF2 force constants of an adsorbate by finite differences in the DFT code, 3 runs (124 atoms): 485 to 1,503 s each on 16 vCPUs (AMD EPYC, Intel Xeon)."]}